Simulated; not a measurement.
{"formula": "PbS", "space_group": "Fm-3m", "property": "relaxed structure and ground state", "method": {"name": "PBE", "program": "dft", "in_general": "The crystal is relaxed with density functional theory in a plane-wave PAW code, using PBE, a GGA functional, with spin. DFT starts from a learned potential's guess (PET-MAD or PET-OMat) where that lies near the starting structure, and from the starting structure too where the guess goes far. A few collinear magnetic orders are tried wherever a moment survives, and the relaxation keeps the starting symmetry unless such an order lowers it. All this is at 0 K, for perfectly ordered crystals, without zero-point energy, spin–orbit coupling, a Hubbard U or long-range dispersion forces.", "caveats": ["Spin–orbit coupling, which is left out, may narrow or close this gap. In our tests on 186 insulators with lead, pooled over methods from PBE and r²SCAN to hybrids and G₀W₀, it took 0.3 eV off the gap in the median, and up to 1.4."]}, "structure": {"cell": {"a": 6.008}, "sites": [["Pb", "4a", 0, 0, 0], ["S", "4b", 0.5, 0.5, 0.5]], "relaxed_in": "PBE", "starting_structure": "a measured one from the Crystallography Open Database", "before_relaxation": {"space_group": "Fm-3m", "cell": {"a": 5.93}, "sites": [["Pb", "4a", 0, 0, 0], ["S", "4b", 0.5, 0.5, 0.5]]}}, "values": {"volume_Å3_per_atom": 27.11, "density_g_per_cm3": 7.33, "formation_energy_eV_per_atom": -0.548, "band_gap_eV": 0.49, "least_direct_gap_eV": 0.49, "magnetic_order": "none"}, "measured": ["Measured at 250 K: a = 5.930 Å (Noda et al., Acta Crystallographica C, 1987; COD 9013402). The relaxed volume is 4.0% larger."], "notes_on_the_results": {"notes": ["Relaxed PbS: space group Fm-3m, 2 atoms in the primitive cell, 27.11 Å³ per atom, 7.33 g/cm³", "Neighbours: Pb has 6 S at 3.00 Å [PbS₆ octahedron]. S has 6 Pb at 3.00 Å.", "Formation energy: −0.548 eV per atom, from fcc Pb (space group Fm-3m) and orthorhombic S₈ (space group Fddd).", "Magnetism: no moments survive from a start with parallel spins.", "Band gap (PBE): 0.49 eV, direct, at L. Spin–orbit coupling, which is left out, may narrow or close this gap. In our tests on 186 insulators with lead, pooled over methods from PBE and r²SCAN to hybrids and G₀W₀, it took 0.3 eV off the gap in the median, and up to 1.4."]}, "run_times": {"this_calculation": ["PBE single point (2 atoms, 6×6×6 k-mesh, spin-polarised): 4 s on 4 vCPUs (Intel Xeon).", "PBE relaxation, 2 runs (2 atoms): 2 s (7×7×7 k-mesh, 5 steps) and 3 s (9×9×9 k-mesh, 4 steps) on 4 vCPUs.", "PBE single point with band energies, 2 runs (2 atoms, 432 k-points): 1 s (bands at 17 k-points) and 4 s (bands at 84 k-points) on 4 vCPUs (Intel Xeon).", "Together these used 56 vCPU-seconds."]}}